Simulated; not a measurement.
{"material": "amorphous SiO₂/largely crystalline HfO₂ with an oxide layer of 75% B and 25% Ba", "family": "dipole layers between amorphous silica and largely crystalline hafnia", "design": {"dopant": "B", "codopant": "Ba", "share": 25}, "added_cations_1e14_per_cm2": {"B": 5.44, "Ba": 1.81}, "method": "Learned potentials made this structure. NEP89 quenched the two films, and PET-MAD relaxed them, and then, with every mass set to 25 u, melted the middle of the stack at 5000 K, held it at 3200 K for 4.5 ps, cooled it to 1400 K in 9 ps and then to 100 K, and relaxed it. r²SCAN at 500 eV (PAW, Γ point, dipole correction) then relaxed it for up to 12 steps, towards 0.12 eV/Å. Atoms tagged 0 stayed where the potentials put them, and those tagged 2 moved as one body. The undoped stacks' and crystalline oxides' values were calculated beforehand in the DFT code, with the same PAW files. A threshold shift is the vacuum step of a blank, which is the same stack with a layer of HfO₂, less this stack's.", "check_against_measurements": "This method missed its check: for six elements, differences between mean shifts were 0.32 V off, where 0.25 was allowed and predicting no change gives 0.44. That supports a large change's direction, and not its size. The other quantities are unchecked. No measured shift was compared for B. No measured shift was compared for Ba.", "limits": "There is no silicon channel, gate metal or fixed charge, and the layer was put at the interface by hand. The potentials have no explicit long-range electrostatics. PET-MAD's energies favour large dipoles more than r²SCAN's do, so it probably exaggerates differences between layers. The slab's free faces can set its gap. The melt's height is fixed by an assumed volume for each oxide, which the added thickness mostly repeats.", "note": "This is one small glass. Its step scatters from glass to glass by 0.6 to 1.2 V, depending on the layer, so only the mean of many is a prediction. A state's shares are as the DFT code divides it among the atoms, and another division would give other shares.", "zero_of_the_shifts": "The blank only adds HfO₂ to HfO₂, which should shift nothing, yet its vacuum step lies 0.26 ± 0.05 V from that of the stack with no layer, for an unknown cause. So the zero of these shifts is unsure by about that much, and those from the blank were mostly more negative than the measured ones.", "threshold_shift_of_all_cells_V": {"mean": -0.662, "standard_error": 0.083, "cells": 128, "mean_from_the_stack_with_no_layer": -0.397}, "r2SCAN": {"vacuum_step_hafnia_less_silica_eV": -1.376, "slab_gap_eV": 4.05, "highest_filled_state_shares": {"Si": 0.04, "O": 0.93, "Hf": 0.0, "B": 0.0, "Ba": 0.02}, "lowest_empty_state_shares": {"Si": 0.0, "O": 0.4, "Hf": 0.6, "B": 0.0, "Ba": 0.0}, "threshold_shift_V": -0.706, "largest_force_left_eV_per_angstrom": 0.086, "dopants": {"B": {"effective_coordination_number": 3.06, "oxygen_bond_angstrom": 1.385, "share_of_its_oxygens_on_Si": 0.29, "share_of_its_oxygens_on_Hf": 0.65}, "Ba": {"effective_coordination_number": 2.25, "oxygen_bond_angstrom": 2.459, "share_of_its_oxygens_on_Si": 0.8, "share_of_its_oxygens_on_Hf": 0.2}}, "Si_O_Si_bridges": 43, "oxygens_on_one_Si": 10, "O_O_bonds": 0}, "structure_from_the_learned_potentials": {"cell_angstrom": [10.5, 10.5, 29.0], "elements": "Si Si Si O O Si O Si O O O O O Si O Si O Si O O O Si O O Si O O O O O Si Si Si O Si Si O Si O O O O Si O Si O O O O O Si Si O O O Si Si O O O Si O O Si O O O O O O O O Hf O O O Hf O O O O O O O O O O O Hf Hf O O O O Hf O Hf Hf Hf Hf Hf O O O O Hf O Hf O Hf Hf O O O O Hf O O Hf O Hf Hf Hf O O Hf Hf O Hf Hf O O O O Hf O O O O O O O O O O B Ba O B O O O B O O O O Ba B B O O B", "tags": "1000001001111010101000100000111111001100000110100011111111101111011010001222122122122221111112211121212112121222112111222112211122122121112212211111111111111111111", "positions_angstrom": [[4.147, 7.798, 11.46], [4.351, 6.326, 8.878], [2.448, 8.462, 8.029], [2.838, 4.144, 6.189], [7.627, 9.33, 5.331], [5.653, 1.527, 7.779], [5.221, 0.686, 9.082], [7.677, 0.293, 6.026], [6.146, 0.677, 6.459], [9.961, 2.832, 15.396], [8.167, 8.028, 12.535], [3.857, 6.561, 10.394], [5.338, 6.833, 17.72], [7.079, 5.138, 6.132], [7.353, 9.302, 10.428], [1.261, 4.443, 6.439], [1.965, 3.654, 10.463], [0.442, 7.311, 6.38], [4.152, 9.32, 10.795], [1.574, 8.473, 6.646], [0.241, 3.421, 5.638], [9.214, 2.897, 5.954], [8.344, 4.627, 16.119], [8.537, 1.519, 5.295], [8.112, 7.9, 5.962], [5.745, 7.101, 8.72], [7.882, 7.853, 7.582], [10.353, 6.924, 7.831], [8.694, 4.284, 13.47], [1.996, 3.108, 15.494], [0.22, 7.4, 9.359], [8.894, 9.887, 10.369], [7.209, 7.874, 11.226], [0.514, 6.018, 10.16], [7.291, 6.694, 8.572], [4.309, 4.074, 6.868], [7.467, 10.403, 13.678], [8.675, 9.483, 13.121], [3.362, 9.729, 8.377], [4.557, 2.524, 7.18], [8.149, 4.062, 5.57], [8.451, 0.153, 7.444], [8.473, 1.536, 8.312], [9.39, 10.226, 11.875], [3.906, 10.464, 9.692], [7.405, 5.312, 7.723], [1.542, 8.32, 9.347], [3.285, 7.091, 7.944], [7.002, 2.208, 8.382], [9.685, 7.836, 5.527], [6.628, 0.979, 14.578], [8.608, 3.514, 14.824], [7.745, 6.655, 10.162], [6.217, 8.465, 16.151], [9.681, 8.556, 9.863], [0.703, 2.866, 16.428], [4.131, 2.384, 13.179], [8.958, 0.886, 9.719], [4.444, 2.977, 11.624], [4.376, 4.826, 8.302], [2.89, 2.491, 11.111], [5.749, 7.551, 11.773], [2.63, 1.904, 12.655], [0.66, 4.399, 9.685], [0.984, 4.418, 8.059], [3.998, 3.53, 14.295], [5.298, 1.359, 13.671], [9.368, 2.627, 7.552], [9.819, 9.196, 14.225], [7.318, 6.586, 5.397], [1.026, 5.926, 5.801], [5.529, 4.662, 5.942], [1.226, 9.973, 19.677], [3.718, 6.362, 21.882], [6.205, 1.116, 23.642], [3.718, 9.862, 21.884], [6.753, 2.702, 19.553], [6.248, 6.363, 21.685], [1.0, 6.358, 21.706], [4.996, 4.925, 19.931], [6.204, 4.614, 23.639], [3.406, 1.108, 23.702], [5.306, 2.881, 18.2], [8.645, 8.11, 23.705], [0.96, 4.609, 23.662], [6.205, 8.119, 23.635], [8.975, 2.855, 21.89], [6.508, 6.174, 15.753], [6.506, 9.784, 19.605], [3.723, 8.134, 18.351], [7.6, 9.662, 17.762], [10.279, 4.491, 20.05], [5.064, 8.083, 19.993], [6.247, 9.869, 21.681], [2.257, 6.36, 23.285], [3.474, 0.671, 16.332], [1.286, 6.378, 19.638], [9.189, 4.656, 18.352], [10.092, 1.107, 22.185], [9.136, 0.843, 17.921], [7.498, 9.86, 23.27], [2.67, 9.942, 18.101], [1.002, 9.86, 21.704], [6.31, 0.358, 16.032], [0.476, 4.005, 17.584], [2.257, 2.858, 23.285], [10.293, 9.727, 18.309], [10.09, 4.607, 22.188], [7.72, 0.899, 19.593], [7.498, 6.36, 23.272], [2.257, 9.86, 23.286], [8.974, 9.858, 21.888], [10.353, 8.067, 20.113], [5.196, 1.017, 20.006], [6.25, 2.858, 21.682], [1.206, 2.805, 19.489], [2.451, 1.161, 19.851], [7.565, 4.638, 19.697], [7.498, 2.857, 23.271], [3.405, 8.11, 23.701], [4.836, 4.612, 22.166], [3.755, 4.564, 18.307], [6.437, 6.346, 19.575], [1.002, 2.854, 21.703], [3.72, 2.861, 21.886], [9.187, 8.056, 18.318], [3.921, 1.251, 18.33], [2.344, 8.18, 19.84], [4.835, 8.113, 22.164], [4.837, 1.112, 22.165], [3.111, 8.68, 16.24], [0.961, 8.111, 23.662], [8.644, 4.607, 23.703], [10.35, 6.413, 18.211], [10.091, 8.11, 22.187], [7.641, 8.008, 19.716], [10.372, 1.183, 20.0], [7.846, 6.235, 17.711], [0.961, 1.111, 23.662], [8.647, 1.106, 23.704], [8.399, 2.776, 18.145], [8.975, 6.359, 21.893], [3.404, 4.611, 23.7], [5.255, 9.817, 17.947], [7.436, 2.374, 14.799], [7.548, 5.684, 16.434], [1.659, 7.396, 14.441], [3.177, 7.696, 12.691], [3.044, 9.965, 16.661], [9.562, 8.214, 16.306], [9.812, 3.689, 10.079], [3.642, 4.665, 16.294], [5.979, 7.211, 16.524], [2.937, 1.184, 10.147], [9.23, 0.12, 16.034], [2.763, 2.851, 18.093], [2.302, 4.57, 19.812], [7.775, 3.772, 11.277], [6.351, 9.713, 16.863], [3.218, 3.756, 15.404], [0.555, 1.615, 17.482], [2.768, 6.395, 18.148], [9.51, 9.372, 15.604]]}, "structure_after_r2SCAN": {"cell_angstrom": [10.5, 10.5, 29.0], "elements": "Si Si Si O O Si O Si O O O O O Si O Si O Si O O O Si O O Si O O O O O Si Si Si O Si Si O Si O O O O Si O Si O O O O O Si Si O O O Si Si O O O Si O O Si O O O O O O O O Hf O O O Hf O O O O O O O O O O O Hf Hf O O O O Hf O Hf Hf Hf Hf Hf O O O O Hf O Hf O Hf Hf O O O O Hf O O Hf O Hf Hf Hf O O Hf Hf O Hf Hf O O O O Hf O O O O O O O O O O B Ba O B O O O B O O O O Ba B B O O B", "tags": "1000001001111010101000100000111111001100000110100011111111101111011010001222122122122221111112211121212112121222112111222112211122122121112212211111111111111111111", "positions_angstrom": [[4.139, 7.79, 11.46], [4.351, 6.326, 8.878], [2.448, 8.462, 8.029], [2.838, 4.144, 6.189], [7.627, 9.33, 5.331], [5.653, 1.527, 7.779], [5.217, 0.691, 9.086], [7.677, 0.293, 6.026], [6.146, 0.677, 6.459], [9.799, 2.82, 15.322], [8.156, 8.022, 12.517], [3.861, 6.544, 10.395], [5.183, 6.84, 17.63], [7.079, 5.138, 6.132], [7.345, 9.296, 10.406], [1.261, 4.443, 6.439], [1.874, 3.623, 10.468], [0.442, 7.311, 6.38], [4.127, 9.314, 10.793], [1.574, 8.473, 6.646], [0.241, 3.421, 5.638], [9.214, 2.897, 5.954], [8.167, 4.608, 16.032], [8.537, 1.519, 5.295], [8.112, 7.9, 5.962], [5.745, 7.101, 8.72], [7.882, 7.853, 7.582], [10.353, 6.924, 7.831], [8.533, 4.259, 13.391], [1.835, 3.074, 15.419], [0.215, 7.397, 9.356], [8.885, 9.885, 10.36], [7.199, 7.873, 11.21], [0.488, 6.008, 10.147], [7.291, 6.694, 8.572], [4.309, 4.074, 6.868], [7.391, 10.369, 13.652], [8.63, 9.484, 13.106], [3.362, 9.729, 8.377], [4.557, 2.524, 7.18], [8.149, 4.062, 5.57], [8.451, 0.153, 7.444], [8.473, 1.536, 8.312], [9.347, 10.238, 11.872], [3.9, 10.462, 9.691], [7.405, 5.312, 7.723], [1.541, 8.309, 9.345], [3.285, 7.091, 7.944], [7.002, 2.208, 8.382], [9.685, 7.836, 5.527], [6.514, 0.938, 14.526], [8.445, 3.495, 14.748], [7.745, 6.651, 10.156], [6.07, 8.47, 16.066], [9.682, 8.555, 9.867], [0.54, 2.839, 16.353], [4.028, 2.32, 13.159], [8.96, 0.878, 9.711], [4.342, 2.964, 11.629], [4.376, 4.826, 8.302], [2.808, 2.464, 11.098], [5.744, 7.545, 11.751], [2.533, 1.847, 12.624], [0.6, 4.39, 9.668], [0.984, 4.418, 8.059], [3.9, 3.438, 14.302], [5.184, 1.271, 13.608], [9.368, 2.627, 7.552], [9.772, 9.202, 14.21], [7.318, 6.586, 5.397], [1.026, 5.926, 5.801], [5.529, 4.662, 5.942], [1.07, 9.961, 19.605], [3.545, 6.342, 21.806], [6.032, 1.095, 23.566], [3.545, 9.841, 21.808], [6.589, 2.694, 19.48], [6.075, 6.342, 21.609], [0.828, 6.338, 21.63], [4.825, 4.918, 19.848], [6.032, 4.593, 23.563], [3.233, 1.088, 23.626], [5.137, 2.872, 18.135], [8.472, 8.089, 23.629], [0.787, 4.588, 23.586], [6.032, 8.098, 23.559], [8.802, 2.835, 21.814], [6.346, 6.176, 15.659], [6.341, 9.767, 19.536], [3.561, 8.123, 18.285], [7.446, 9.632, 17.702], [10.107, 4.456, 19.966], [4.891, 8.072, 19.924], [6.074, 9.849, 21.605], [2.084, 6.339, 23.209], [3.333, 0.67, 16.265], [1.122, 6.366, 19.565], [9.018, 4.64, 18.269], [9.92, 1.086, 22.109], [8.968, 0.834, 17.872], [7.325, 9.84, 23.194], [2.49, 9.928, 18.015], [0.829, 9.84, 21.628], [6.194, 0.36, 15.993], [0.308, 3.992, 17.497], [2.084, 2.837, 23.209], [10.108, 9.72, 18.283], [9.917, 4.586, 22.112], [7.547, 0.887, 19.536], [7.325, 6.339, 23.196], [2.084, 9.839, 23.21], [8.801, 9.838, 21.812], [10.188, 8.034, 20.04], [5.026, 0.997, 19.933], [6.077, 2.838, 21.606], [1.03, 2.795, 19.411], [2.288, 1.147, 19.776], [7.402, 4.63, 19.627], [7.325, 2.836, 23.195], [3.232, 8.089, 23.625], [4.663, 4.591, 22.09], [3.574, 4.549, 18.231], [6.267, 6.33, 19.497], [0.829, 2.833, 21.627], [3.548, 2.84, 21.81], [9.026, 8.038, 18.264], [3.755, 1.245, 18.266], [2.179, 8.176, 19.772], [4.662, 8.093, 22.088], [4.664, 1.091, 22.089], [3.022, 8.676, 16.178], [0.788, 8.09, 23.586], [8.471, 4.586, 23.627], [10.181, 6.389, 18.151], [9.918, 8.089, 22.111], [7.467, 7.982, 19.657], [10.204, 1.179, 19.928], [7.678, 6.216, 17.617], [0.788, 1.091, 23.586], [8.474, 1.086, 23.628], [8.215, 2.764, 18.072], [8.802, 6.338, 21.817], [3.231, 4.59, 23.624], [5.101, 9.803, 17.878], [7.282, 2.354, 14.736], [7.38, 5.673, 16.338], [1.59, 7.428, 14.434], [3.182, 7.672, 12.695], [2.912, 9.96, 16.593], [9.464, 8.205, 16.272], [9.727, 3.714, 10.03], [3.432, 4.682, 16.214], [5.822, 7.216, 16.432], [2.911, 1.178, 10.114], [9.108, 0.103, 15.996], [2.595, 2.837, 18.011], [2.135, 4.553, 19.736], [7.642, 3.82, 11.188], [6.208, 9.697, 16.799], [3.057, 3.721, 15.35], [0.389, 1.601, 17.421], [2.602, 6.389, 18.085], [9.419, 9.364, 15.576]]}, "run_times": ["melt and quench of 2 cells with the learned potential PET-MAD, 64 runs (163 atoms): 2,264 to 5,945 s each on 4 vCPUs (AMD EPYC, Intel Xeon).", "r²SCAN relaxation, 128 runs (163 atoms): 100 to 1,123 s each on 16 vCPUs (AMD EPYC, Intel Xeon).", "HSE06 single point, 4 runs (163 atoms): 363 to 443 s each on 16 vCPUs (AMD EPYC)."]}